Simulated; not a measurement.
{"formula": "LaCuF5", "space_group": "C2/c", "property": "relaxed structure and formation energy", "method": {"name": "r²SCAN+U (U = 3 eV on Cu)", "program": "dft", "known_error": "On oxides, oxysalts and halides of mono- and divalent Cu in our tests, each left out of the fit of its elements' energies, it missed measured formation enthalpies by 0.02 eV per atom on average. Its competing phases and elements may have used any of our builds. Put on one zero, their energies agreed within 0.13 meV per atom in nine of ten, but about one magnetic run in fifty ended in another state."}, "notes": ["A learned potential took the relaxation's first steps, and DFT finished it. No distortion of lower symmetry was looked for, except any that an order of spins or orbitals brings, so the crystal may be unstable against one.", "The hull is built from a list of measured and predicted phases of these elements, in the same method. Most of those were relaxed by a learned potential and then loosely by DFT, which in a few left the potential's cell as it was.", "The energies of the metals with a U, and of O₂, F₂ and Cl₂, each have a shift that is fitted to measured formation enthalpies.", "A label such as F1 counts that element's sites, in the structure's order.", "The formation energy is relative to double hcp La, Cu's fitted energy and F₂'s fitted energy.", "Our list of phases has no other structure of this formula, so none was compared.", "In our tests on five chlorides and bromides, the gap in r²SCAN with a U was up to 1.5 eV too narrow. We have tested no fluoride, whose gap may be several eV too narrow.", "r²SCAN+U can choose the wrong magnetic order, or give one to a crystal that really has none."], "caution": "Some of these results are doubtful; see the notes after them.", "structure": {"cell": {"a": 9.185, "b": 6.924, "c": 7.85, "beta": 115.01}, "sites": [["La", "4e", 0, 0.4411, 0.25], ["Cu", "4a", 0, 0, 0], ["F", "4e", 0, 0.0927, 0.25], ["F", "8f", 0.0156, 0.311, 0.9692], ["F", "8f", 0.2231, 0.0278, 0.6159]], "relaxed_in": "r²SCAN+U (U = 3 eV on Cu)", "before_relaxation": {"source": "a calculated one from the Alexandria database", "space_group": "C2/c", "cell": {"a": 9.165, "b": 7.039, "c": 7.836, "beta": 114.15}, "sites": [["La", "4e", 0, 0.4411, 0.25], ["Cu", "4a", 0, 0, 0], ["F", "4e", 0, 0.0925, 0.25], ["F", "8f", 0.0169, 0.3148, 0.9689], ["F", "8f", 0.2248, 0.0317, 0.616]]}}, "values": {"formation_energy_eV_per_atom": -3.289, "energy_above_hull_meV_per_atom": 101, "band_gap_eV": 3.11, "gap_is_direct": false, "least_direct_gap_eV": 3.15, "density_g_per_cm3": 4.37, "volume_Å3_per_atom": 16.16, "magnetic_order": "antiferromagnetic", "kind_of_order_is_decided_in_this_method": true, "net_moment_μB_per_formula_unit": 0.0, "dimensions_of_bonding": 3, "is_polar": false, "nearest_neighbours_Å": {"Cu–F": 1.87, "La–F": 2.32}, "neighbours": {"La": "7 F at 2.32 to 2.44 Å [distorted LaF₇ pentagonal bipyramid]", "Cu": "6 F (2 at 1.87, 2 at 2.06 and 2 at 2.18 Å) [CuF₆ octahedron, uneven bonds, angles 80 to 100°]", "F1": "2 Cu at 2.06 Å (144° apart) and 1 La at 2.41 Å", "F2": "1 Cu at 2.18 Å and 2 La at 2.39 and 2.44 Å", "F3": "1 Cu at 1.87 Å and 1 La at 2.32 Å"}, "shortest_distances_of_other_pairs_Å": {"La–Cu": 3.63, "Cu–Cu": 3.92}, "lowest_mixture_of_other_formulas": [{"formula": "LaF3", "space_group": "P-3c1", "share_of_atoms": 0.571, "formation_energy_eV_per_atom": -4.524, "structure_is_from": "the Materials Project"}, {"formula": "CuF2", "space_group": "P2_1/c", "share_of_atoms": 0.429, "formation_energy_eV_per_atom": -1.878, "structure_is_from": "the Materials Project"}], "energy_above_that_mixture_meV_per_atom": 101}, "notes_on_the_results": {"notes": ["Through its 7 F, La shares edges with 2 La and 2 Cu, and corners with 4 Cu. Through its 6 F, Cu shares edges with 2 La, and corners with 4 La and 2 Cu (Cu–F–Cu 144°).", "Occupations of the d shells' natural orbitals, out of 1 for each spin, with U = 3 eV on Cu: Cu, majority 1.00, 0.99 × 4 and minority 1.00 × 2, 0.99 × 2, 0.19.", "The electrons with a U may settle in several states, and this is the lowest that a search found in this cell.", "The band gap is indirect, from the zone-boundary point k = (0.5, 0.5, 0) to a point near k = (0.29, 0, 0.25). The least direct gap lies at the zone-boundary point k = (0.5, 0.5, 0). Here k is in the reciprocal axes of the conventional cell."]}, "run_times": {"relaxation_and_ground_state": ["The learned potential PET-MAD, first guess at the structure, which DFT may not use (14 atoms): 15 s on 4 vCPUs (AMD EPYC).", "r²SCAN+U single point, 10 runs (14 atoms): from 9 s (45 k-points, light settings) to 21 s (45 k-points, spin-polarised) on 4 vCPUs (AMD EPYC), summing to 2.8 min.", "r²SCAN+U single point, 8 runs (spin-polarised): from 11 s (28 atoms, 24 k-points, light settings) to 25 s (14 atoms, 192 k-points) on 16 vCPUs (AMD EPYC), summing to 1.9 min.", "r²SCAN+U search for the lowest filling of the orbitals, 2 runs (14 atoms, spin-polarised, light settings): 18 s (15 k-points) and 59 s (12 k-points) on 4 vCPUs (AMD EPYC).", "r²SCAN+U relaxation (14 atoms, 45 k-points, spin-polarised, 7 steps): 17 s on 16 vCPUs (AMD EPYC).", "r²SCAN+U single point with band energies, 2 runs (14 atoms, 192 k-points, spin-polarised): 28 s (bands at 61 k-points) and 36 s (bands at 182 k-points) on 16 vCPUs (AMD EPYC).", "Together these used 70 vCPU-minutes."]}}